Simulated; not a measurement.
{"formula": "Cs2RbMn3Cl9", "space_group": "R-3m", "property": "refractive index and optical absorption", "method": {"name": "r²SCAN+U+rVV10 by independent particles, moved to HSE06's gap, without excitons, local fields, phonons or spin–orbit coupling", "program": "dft", "known_error": "We have no test on magnets, and in our tests on 54 other crystals with direct gaps over 1.2 eV, it missed the refractive index measured below the gap by 3% on average."}, "notes": ["In a magnet one shift for all transitions is crude, and those within an ion's own shell, which colour many such crystals, are missing.", "The onsets share the error of HSE06's gap. We have no test on such salts of divalent manganese, and in our tests on ten ionic halides without moments, to which it gave 4 to 6 eV, HSE06 was 1.1 to 2.6 eV narrower than the measured band gap.", "The remaining notes are on the crystal's structure and ground state.", "In our tests on five chlorides and bromides, the gap in r²SCAN with a U was up to 1.5 eV too narrow.", "r²SCAN+U+rVV10 can choose the wrong magnetic order, or give one to a crystal that really has none."], "structure": {"cell": {"a": 7.182, "c": 27.098}, "sites": [["Cs", "6c", 0, 0, 0.22], ["Rb", "3a", 0, 0, 0], ["Mn", "3b", 0, 0, 0.5], ["Mn", "6c", 0, 0, 0.3849], ["Cl", "9e", 0.5, 0, 0], ["Cl", "18h", 0.1612, 0.8388, 0.5572]], "relaxed_in": "r²SCAN+U+rVV10 (U = 1.7 eV on Mn)", "starting_structure": "a calculated one, made by putting other elements into a structure from the Materials Project or the Crystallography Open Database and relaxing it with the learned potential PET-OMat"}, "values": {"refractive_index_at_long_wavelengths": 1.74, "electronic_permittivity": 3.04, "refractive_index_at_589_nm": 1.77, "refractive_index_at_589_nm_by_polarisation": {"across c": 1.76, "along c": 1.78}, "birefringence_at_long_wavelengths": 0.013, "birefringence_at_589_nm": 0.014, "abbe_number": 42, "onset_of_direct_absorption_at_1_per_μm_eV": 5.38, "onset_above_band_gap_eV": 0.0, "onset_of_direct_absorption_at_10_per_μm_eV": 5.75, "direct_absorption_at_589_nm_per_μm": 0, "efficiency_of_an_ideal_solar_cell_0.5_μm_thick_by_direct_absorption_percent": 0.0}, "ground_state": {"method": "r²SCAN+U+rVV10", "program": "dft", "energy_above_hull_meV_per_atom": 2, "magnetic_order": "antiferromagnetic"}, "notes_on_the_results": {"notes": ["Every transition is moved up by 0.87 eV, which makes the least direct gap 5.38 eV, as in HSE06. That is also its band gap.", "The transition across r²SCAN+U+rVV10's least direct gap is weak: its Kane energy 2|p|²/m is 0.29 eV, as a mean over polarisations (0.44 across c and 0.00 along c). Several states lie at each end, and the Kane energy is summed over those at one end. The first transition at that point whose mean Kane energy is 1 eV or more lies 1.11 eV higher.", "Some polarisation reaches 1 per μm at 5.38 eV, and at 5.51 eV all of them do, a spread of 0.13 eV. By axis, it is first reached at 5.38 eV across c and 5.51 eV along c.", "Up to 12 eV, the mean ε₂, smoothed by 0.1 eV, has peaks of 0.58 at 5.8 eV, 2.5 at 7.1 eV, 3.4 at 8.7 eV and 3.9 at 9.9 eV."]}, "run_times": {"this_property": ["HSE06 single point with band energies (30 atoms, 16 k-points, bands at 2 k-points, spin-polarised): 57 s on 32 vCPUs (AMD EPYC).", "r²SCAN+U+rVV10 single point with independent-particle optics (30 atoms, 64 k-points, 309 bands, k·p interpolation between the k-points, spin-polarised): 2.2 min on 16 vCPUs (AMD EPYC).", "r²SCAN+U+rVV10 single point with independent-particle optics (30 atoms, 64 k-points, 1 k-point for the optics, 110 empty bands, spin-polarised): 58 s on 16 vCPUs (AMD EPYC).", "Together these used 81 vCPU-minutes."]}}